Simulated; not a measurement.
{"material": "amorphous SiO₂/largely crystalline HfO₂ with an oxide layer of 50% Mg and 50% Sr", "family": "dipole layers between amorphous silica and largely crystalline hafnia", "design": {"dopant": "Mg", "codopant": "Sr", "share": 50}, "added_cations_1e14_per_cm2": {"Mg": 3.63, "Sr": 3.63}, "method": "Learned potentials made this structure. NEP89 quenched the two films, and PET-MAD relaxed them, and then, with every mass set to 25 u, melted the middle of the stack at 5000 K, held it at 3200 K for 4.5 ps, cooled it to 1400 K in 9 ps and then to 100 K, and relaxed it. r²SCAN at 500 eV (PAW, Γ point, dipole correction) then relaxed it for up to 12 steps, towards 0.12 eV/Å. Atoms tagged 0 stayed where the potentials put them, and those tagged 2 moved as one body. The undoped stacks' and crystalline oxides' values were calculated beforehand in the DFT code, with the same PAW files. A threshold shift is the vacuum step of a blank, which is the same stack with a layer of HfO₂, less this stack's.", "check_against_measurements": "This method missed its check: for six elements, differences between mean shifts were 0.32 V off, where 0.25 was allowed and predicting no change gives 0.44. That supports a large change's direction, and not its size. The other quantities are unchecked. Measured with Sr alone, in other stacks: the most negative of five caps of unknown dose (Kirsch et al., Applied Physics Letters, 2008), whose shifts were 0.25 to 0.6 V in size (Sivasubramani et al., VLSI Symposium 2007).", "limits": "There is no silicon channel, gate metal or fixed charge, and the layer was put at the interface by hand. The potentials have no explicit long-range electrostatics. PET-MAD's energies favour large dipoles more than r²SCAN's do, so it probably exaggerates differences between layers. The slab's free faces can set its gap. The melt's height is fixed by an assumed volume for each oxide, which the added thickness mostly repeats.", "note": "This is one small glass. Its step scatters from glass to glass by 0.6 to 1.2 V, depending on the layer, so only the mean of many is a prediction. A state's shares are as the DFT code divides it among the atoms, and another division would give other shares.", "zero_of_the_shifts": "The blank only adds HfO₂ to HfO₂, which should shift nothing, yet its vacuum step lies 0.26 ± 0.05 V from that of the stack with no layer, for an unknown cause. So the zero of these shifts is unsure by about that much, and those from the blank were mostly more negative than the measured ones.", "threshold_shift_of_all_cells_V": {"mean": -0.717, "standard_error": 0.08, "cells": 128, "mean_from_the_stack_with_no_layer": -0.452}, "r2SCAN": {"vacuum_step_hafnia_less_silica_eV": -0.727, "slab_gap_eV": 3.315, "highest_filled_state_shares": {"Si": 0.01, "O": 0.93, "Hf": 0.0, "Mg": 0.02, "Sr": 0.04}, "lowest_empty_state_shares": {"Si": 0.0, "O": 0.4, "Hf": 0.6, "Mg": 0.0, "Sr": 0.0}, "threshold_shift_V": -0.8, "largest_force_left_eV_per_angstrom": 0.097, "dopants": {"Mg": {"effective_coordination_number": 4.53, "oxygen_bond_angstrom": 2.017, "share_of_its_oxygens_on_Si": 0.41, "share_of_its_oxygens_on_Hf": 0.65}, "Sr": {"effective_coordination_number": 5.65, "oxygen_bond_angstrom": 2.544, "share_of_its_oxygens_on_Si": 0.7, "share_of_its_oxygens_on_Hf": 0.4}}, "Si_O_Si_bridges": 43, "oxygens_on_one_Si": 10, "O_O_bonds": 0}, "structure_from_the_learned_potentials": {"cell_angstrom": [10.5, 10.5, 29.0], "elements": "Si O O O O O O O O O Si O Si O O Si Si Si O O O O Si O O O O O Si O O Si O O O Si Si O O O O O O O O Si O Si O O Si Si Si O Si Si Si Si O O Si O O Si O O O Si O O Si O O O Hf Hf Hf O O Hf Hf O O O O Hf O O O Hf O O Hf O O O Hf O O Hf Hf Hf O Hf O O O O Hf O Hf O O O Hf Hf O O O O Hf O Hf O Hf O O O O Hf O O O O O O O Hf O O O O Hf Hf Mg Mg O Sr O Sr Mg O O O Sr O O Mg O Sr", "tags": "1011111110001011000010010010010011111100010010001011111110001100110001112112111111112222111212121212212112212222211121222121221212221121112112221111111111111111", "positions_angstrom": [[4.913, 0.12, 15.219], [1.604, 3.578, 8.868], [9.022, 3.206, 12.016], [0.879, 10.341, 14.634], [1.508, 4.753, 14.223], [9.116, 1.448, 10.012], [5.541, 9.105, 10.651], [5.575, 2.451, 12.928], [8.078, 9.625, 9.99], [5.848, 6.997, 9.23], [1.526, 3.075, 7.334], [8.261, 9.441, 5.603], [9.786, 1.972, 11.413], [1.726, 1.472, 7.269], [1.901, 6.903, 12.698], [0.696, 7.627, 11.873], [8.939, 3.014, 6.25], [4.393, 4.19, 7.276], [9.164, 0.213, 7.726], [5.529, 4.785, 6.218], [4.526, 0.878, 11.059], [5.599, 0.946, 6.432], [9.341, 0.075, 6.109], [0.431, 9.078, 12.509], [7.541, 5.536, 7.788], [2.897, 3.779, 6.671], [4.664, 0.076, 13.577], [0.413, 10.182, 5.847], [8.28, 0.438, 9.047], [7.7, 5.652, 12.701], [4.138, 5.215, 8.509], [7.196, 8.347, 6.236], [0.913, 2.234, 11.017], [7.578, 8.168, 12.088], [2.863, 9.668, 10.361], [10.184, 10.064, 13.622], [2.086, 8.616, 9.349], [6.89, 0.254, 12.106], [1.435, 9.415, 8.087], [3.192, 10.084, 6.199], [8.231, 4.339, 5.546], [10.014, 0.862, 12.595], [5.116, 2.912, 7.972], [6.744, 0.899, 8.762], [8.262, 6.655, 10.063], [7.1, 5.345, 6.228], [7.702, 2.66, 7.273], [7.386, 6.855, 8.732], [3.252, 7.628, 8.82], [7.171, 6.848, 5.548], [1.798, 3.509, 10.477], [4.326, 6.533, 9.365], [5.465, 0.981, 12.419], [6.072, 9.618, 15.766], [4.42, 10.092, 10.049], [8.274, 6.724, 11.705], [7.05, 9.393, 11.217], [1.708, 10.411, 6.83], [7.702, 8.119, 7.765], [9.097, 1.572, 5.458], [2.163, 5.298, 12.841], [3.721, 4.755, 12.906], [4.488, 10.1, 8.428], [6.295, 1.896, 7.57], [1.017, 7.856, 10.281], [8.826, 9.74, 14.357], [5.653, 8.899, 6.253], [4.717, 10.113, 6.819], [10.487, 3.394, 6.76], [3.383, 3.362, 10.747], [4.385, 4.545, 11.367], [3.92, 6.058, 10.839], [4.665, 6.015, 23.542], [1.124, 9.555, 19.926], [2.525, 7.799, 19.292], [6.104, 9.518, 22.015], [10.381, 2.793, 18.048], [3.881, 7.628, 17.796], [3.689, 10.054, 16.124], [7.428, 0.628, 19.28], [10.124, 9.42, 18.482], [6.423, 7.701, 17.752], [6.487, 2.435, 19.974], [6.676, 6.001, 19.836], [2.223, 6.017, 23.491], [0.853, 2.517, 22.01], [9.916, 9.517, 23.542], [4.989, 0.768, 21.724], [3.692, 5.908, 19.524], [4.737, 2.541, 17.626], [8.438, 10.178, 17.565], [10.238, 7.767, 21.727], [5.024, 9.268, 17.686], [4.99, 7.766, 21.729], [8.496, 2.235, 18.464], [10.239, 4.268, 21.726], [2.116, 3.483, 15.692], [2.223, 2.517, 23.483], [1.381, 4.718, 11.496], [8.77, 4.266, 23.119], [6.107, 2.517, 22.02], [7.456, 4.07, 19.338], [9.916, 6.016, 23.542], [7.521, 7.88, 19.465], [3.665, 2.712, 19.41], [4.989, 4.266, 21.728], [2.265, 0.765, 21.528], [5.34, 1.633, 15.666], [0.854, 6.018, 22.016], [2.223, 9.521, 23.489], [3.517, 4.264, 23.116], [7.474, 2.52, 23.498], [7.517, 4.262, 21.535], [5.765, 0.796, 18.053], [2.471, 4.404, 19.512], [10.493, 6.123, 17.762], [7.517, 0.772, 21.535], [1.014, 2.615, 19.812], [7.516, 7.767, 21.534], [4.664, 9.516, 23.539], [3.517, 0.765, 23.114], [9.76, 6.227, 16.014], [6.104, 6.016, 22.018], [5.975, 4.194, 17.994], [3.518, 7.765, 23.117], [7.474, 9.52, 23.489], [6.191, 9.419, 19.765], [2.267, 4.268, 21.53], [2.746, 1.825, 17.361], [8.768, 7.766, 23.118], [9.918, 2.515, 23.539], [10.238, 0.766, 21.724], [7.367, 3.467, 14.59], [1.115, 6.074, 19.837], [4.665, 2.514, 23.542], [4.051, 3.899, 16.167], [2.519, 1.981, 14.615], [2.295, 0.91, 19.272], [7.474, 6.018, 23.491], [0.61, 0.688, 17.975], [9.313, 4.597, 18.571], [2.266, 7.766, 21.533], [0.854, 9.517, 22.014], [8.77, 0.766, 23.118], [7.16, 3.75, 12.463], [1.964, 0.553, 16.003], [8.793, 9.583, 19.961], [7.979, 1.3, 15.59], [3.476, 9.791, 19.035], [8.009, 8.055, 15.806], [5.202, 6.114, 18.263], [9.124, 7.523, 18.363], [1.079, 7.932, 17.873], [9.87, 6.754, 12.086], [9.424, 4.63, 14.19], [1.41, 4.44, 17.705], [5.89, 4.289, 11.093], [5.415, 3.346, 14.677], [0.091, 2.822, 16.097], [2.242, 0.692, 12.615]]}, "structure_after_r2SCAN": {"cell_angstrom": [10.5, 10.5, 29.0], "elements": "Si O O O O O O O O O Si O Si O O Si Si Si O O O O Si O O O O O Si O O Si O O O Si Si O O O O O O O O Si O Si O O Si Si Si O Si Si Si Si O O Si O O Si O O O Si O O Si O O O Hf Hf Hf O O Hf Hf O O O O Hf O O O Hf O O Hf O O O Hf O O Hf Hf Hf O Hf O O O O Hf O Hf O O O Hf Hf O O O O Hf O Hf O Hf O O O O Hf O O O O O O O Hf O O O O Hf Hf Mg Mg O Sr O Sr Mg O O O Sr O O Mg O Sr", "tags": "1011111110001011000010010010010011111100010010001011111110001100110001112112111111112222111212121212212112212222211121222121221212221121112112221111111111111111", "positions_angstrom": [[4.816, 0.289, 15.005], [1.604, 3.578, 8.868], [8.984, 3.338, 11.846], [0.879, 10.322, 14.44], [1.486, 4.933, 14.133], [9.132, 1.469, 9.964], [5.523, 9.128, 10.672], [5.531, 2.593, 12.725], [8.077, 9.636, 9.996], [5.848, 6.997, 9.23], [1.526, 3.075, 7.334], [8.261, 9.441, 5.603], [9.757, 2.063, 11.348], [1.726, 1.472, 7.269], [1.901, 7.059, 12.612], [0.671, 7.708, 11.771], [8.939, 3.014, 6.25], [4.393, 4.19, 7.276], [9.164, 0.213, 7.726], [5.529, 4.785, 6.218], [4.505, 0.957, 10.883], [5.599, 0.946, 6.432], [9.341, 0.075, 6.109], [0.348, 9.211, 12.244], [7.541, 5.536, 7.788], [2.897, 3.779, 6.671], [4.575, 0.222, 13.37], [0.413, 10.182, 5.847], [8.28, 0.438, 9.047], [7.665, 5.773, 12.716], [4.138, 5.215, 8.509], [7.196, 8.347, 6.236], [0.892, 2.321, 11.011], [7.558, 8.246, 12.103], [2.868, 9.61, 10.355], [10.146, 10.109, 13.468], [2.1, 8.587, 9.305], [6.852, 0.368, 12.03], [1.435, 9.415, 8.087], [3.192, 10.084, 6.199], [8.231, 4.339, 5.546], [9.913, 0.994, 12.574], [5.116, 2.912, 7.972], [6.744, 0.899, 8.762], [8.263, 6.698, 10.064], [7.1, 5.345, 6.228], [7.702, 2.66, 7.273], [7.386, 6.855, 8.732], [3.272, 7.646, 8.716], [7.171, 6.848, 5.548], [1.797, 3.581, 10.473], [4.32, 6.56, 9.318], [5.412, 1.117, 12.249], [5.996, 9.78, 15.483], [4.404, 10.086, 10.027], [8.264, 6.809, 11.698], [7.027, 9.462, 11.214], [1.708, 10.411, 6.83], [7.702, 8.119, 7.765], [9.097, 1.572, 5.458], [2.165, 5.454, 12.772], [3.724, 4.894, 12.865], [4.488, 10.1, 8.428], [6.295, 1.896, 7.57], [1.006, 7.795, 10.173], [8.803, 9.729, 14.193], [5.653, 8.899, 6.253], [4.717, 10.113, 6.819], [10.487, 3.394, 6.76], [3.38, 3.438, 10.749], [4.37, 4.651, 11.327], [3.853, 6.147, 10.788], [4.56, 6.197, 23.197], [1.016, 9.719, 19.583], [2.416, 7.979, 18.958], [5.999, 9.7, 21.67], [10.28, 2.97, 17.745], [3.802, 7.793, 17.498], [3.602, 10.214, 15.897], [7.355, 0.802, 18.965], [10.017, 9.585, 18.138], [6.356, 7.846, 17.405], [6.34, 2.633, 19.604], [6.582, 6.18, 19.507], [2.119, 6.199, 23.146], [0.749, 2.699, 21.665], [9.811, 9.699, 23.197], [4.884, 0.95, 21.379], [3.606, 6.067, 19.204], [4.72, 2.716, 17.427], [8.343, 10.42, 17.296], [10.133, 7.949, 21.382], [4.96, 9.42, 17.422], [4.886, 7.948, 21.383], [8.426, 2.432, 18.242], [10.135, 4.45, 21.381], [2.108, 3.566, 15.505], [2.119, 2.7, 23.138], [1.385, 4.829, 11.441], [8.665, 4.448, 22.774], [6.002, 2.699, 21.675], [7.39, 4.255, 19.017], [9.811, 6.199, 23.196], [7.443, 8.041, 19.122], [3.575, 2.897, 19.136], [4.885, 4.448, 21.382], [2.16, 0.947, 21.183], [5.247, 1.796, 15.432], [0.75, 6.2, 21.671], [2.119, 9.703, 23.143], [3.413, 4.447, 22.771], [7.37, 2.702, 23.153], [7.413, 4.445, 21.19], [5.686, 0.943, 17.764], [2.378, 4.585, 19.183], [10.411, 6.308, 17.415], [7.412, 0.954, 21.19], [0.916, 2.779, 19.483], [7.412, 7.949, 21.189], [4.56, 9.698, 23.194], [3.413, 0.947, 22.768], [9.62, 6.372, 15.695], [5.999, 6.198, 21.672], [5.951, 4.391, 17.648], [3.414, 7.947, 22.772], [7.369, 9.702, 23.143], [6.1, 9.571, 19.424], [2.163, 4.451, 21.184], [2.693, 2.009, 17.086], [8.664, 7.948, 22.773], [9.813, 2.698, 23.194], [10.133, 0.948, 21.379], [7.319, 3.562, 14.408], [1.02, 6.254, 19.494], [4.56, 2.696, 23.197], [4.01, 4.065, 15.952], [2.434, 2.08, 14.37], [2.205, 1.072, 18.963], [7.37, 6.2, 23.145], [0.557, 0.843, 17.633], [9.233, 4.784, 18.232], [2.162, 7.949, 21.188], [0.75, 9.699, 21.669], [8.665, 0.948, 22.773], [7.143, 3.879, 12.344], [1.858, 0.674, 15.801], [8.709, 9.746, 19.642], [7.883, 1.326, 15.282], [3.386, 9.957, 18.742], [7.725, 7.928, 15.259], [5.115, 6.272, 17.933], [9.059, 7.685, 18.051], [1.006, 8.105, 17.516], [9.86, 6.829, 12.063], [9.451, 4.624, 14.051], [1.313, 4.604, 17.381], [5.879, 4.496, 11.008], [5.363, 3.518, 14.489], [0.025, 2.929, 15.808], [2.202, 0.699, 12.474]]}, "run_times": ["melt and quench of 2 cells with the learned potential PET-MAD, 64 runs (160 atoms): 1,977 to 6,755 s each on 4 vCPUs (AMD EPYC, Intel Xeon).", "r²SCAN relaxation, 128 runs (160 atoms): 87 to 1,146 s each on 16 vCPUs (AMD EPYC, Intel Xeon).", "HSE06 single point, 4 runs (160 atoms): 406 to 487 s each on 16 vCPUs (AMD EPYC)."]}